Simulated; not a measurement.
{"material": "amorphous C₆₄Si₁₉B₁₇ at 2.982 g/cm³", "nominal_atomic_percent": {"B": 17.0, "C": 64.0, "Si": 19.0}, "how_its_cells_were_made": "Learned potentials (NEPs) cooled 6 melts of about 100 atoms (starting temperature 4100 to 4600 K) at 9 to 38 K/ps, at the stated density. Of several coolings of each, the amorphous one of lowest energy was annealed by the learned potential PET-MAD. The amorphous ones were 4 from NEP89 and 2 from the NEP fitted to PBEsol. VASP, in r²SCAN+rVV10 without spin, then relaxed each glass's atoms at 0 K. Springs hindered gas molecules from forming while it was hot. The density is an input. So fast a quench leaves far more dangling bonds than a real film has, and the composition may really crystallise or unmix.", "cells": 6, "density": {"method": "It's an input.", "g_per_cm3": 2.98}, "pressure": {"method": "The static pressure at that density, in r²SCAN+rVV10 by our DFT code.", "known_error": "It was within 1.5 GPa of VASP's in 19 films. It depends on the quench, and isn't a prediction of a deposited film's stress.", "gpa": 9.9}, "thermal_conductivity": {"method": "Calculated by the harmonic theory of Allen and Feldman, in r²SCAN+rVV10 without spin, by our plane-wave PAW DFT code. That relaxed each cell's atoms again at its volume, to 0.003 eV/Å, and found its force constants by perturbation theory, at 500 eV and the k-point (¼, ¼, ¼). They were interpolated to 4×4×4 wavevectors, with the long-ranged forces of the Born charges. Those forces are left out in cells 1, 2, 4 and 5, where the filled and empty levels at that k-point, which may be a defect's, lie within 0.5 eV, and the levels there are smeared by 0.05 eV. A mode's diffusivity sums its couplings to the others by the heat flux, and we gave that sum's delta function a Gaussian's standard deviation of 2.2 to 2.4 meV, which is four spacings of the lower half of the modes. The modes have Bose–Einstein statistics, and the structure is frozen at every temperature. Anharmonicity, the long free paths of sound waves, any electrons' heat and a film's interfaces are left out.", "known_error": "It failed its check, and can read far too low. For 17 films of silicon nitride, silicon and carbon at room temperature, it gave a median 0.7 of the measured value, and 0.4 to 1.0 for eight in ten. It told them apart no better than one constant does. Hydrogenated silicon came out at a third of the measured value, and a bulk diamond-like carbon at under a tenth. Three carbon films read 0.8 to 1.5 at room temperature, and 0.4 to 0.9 at 100 K.", "numerical_tests": "In tests on ten networks' cells, more k-points moved the value at 300 K by 1% or less, and the Born charges' forces by up to 3%. Twice the atoms raised silicon's by 11%. VASP's force constants, with our own sum, agreed within about 1% in one cell.", "cautions": ["Some of these results are doubtful; see the notes after them."], "at_300_k_w_per_m_k": 1.49, "its_standard_error_over_the_cells": 0.02, "by_cell_at_300_k_w_per_m_k": {"1": 1.42, "2": 1.53, "3": 1.47, "4": 1.55, "5": 1.43, "6": 1.53}, "thermal_diffusivity_at_300_k_mm2_per_s": 0.648, "by_temperature_w_per_m_k": {"100 K": 0.466, "150 K": 0.802, "200 K": 1.09, "250 K": 1.31, "300 K": 1.49, "400 K": 1.73, "500 K": 1.87, "600 K": 1.96}, "notes_on_the_results": {"cautions": ["In cells 2, 3, 5 and 6, halving or doubling the Gaussian changes the value at 300 K by 10 to 11%.", "In every cell, halving or doubling the Gaussian changes the value at 100 K by 21 to 31%."]}}, "minimum_thermal_conductivity": {"method": "Cahill and Pohl's formula, for comparison, with the speeds of sound from Voigt's averages of VASP's r²SCAN+rVV10 elastic constants. For those a learned potential proposed how the ions follow a strain.", "known_error": "For 17 films, the value at 300 K was a median 0.75 of the measured one, and 0.55 to 1.5 for eight in ten. It told them apart no better than one constant does.", "longitudinal_and_transverse_speeds_km_per_s": [12.2, 7.07], "at_300_k_w_per_m_k": 1.8, "at_high_temperature_w_per_m_k": 3.6}, "thermodynamics": {"method": "Our harmonic sums over the same r²SCAN+rVV10 modes of our DFT code, at constant volume.", "known_error": "They weren't checked against measurements. They leave out anharmonicity, expansion, the glass transition and the configurational entropy.", "heat_capacity_j_per_g_k": {"100 K": 0.133, "150 K": 0.292, "200 K": 0.461, "250 K": 0.623, "300 K": 0.769, "400 K": 1.0, "500 K": 1.17, "600 K": 1.29}, "vibrational_entropy_at_300_k_j_per_k_and_mole_of_atoms": 7.28, "zero_point_energy_mev_per_atom": 134.0}, "vibrations": {"method": "Our sums over the same harmonic r²SCAN+rVV10 modes and Allen–Feldman diffusivities of our DFT code, with the cells pooled. A participation ratio is 1 where all atoms share a mode's energy equally.", "known_error": "They weren't checked against measurements. In four cells of various glasses, VASP's wavenumbers agreed within about 5 cm⁻¹ (root mean square). So small a cell describes the lowest band poorly, and overstates a localised mode's participation ratio.", "columns": ["per cent of the modes", "their mean diffusivity in mm²/s", "per cent of the conductivity at 300 K", "their mean participation ratio at Γ", "per cent of the infrared intensity at Γ, by the Born charges of cells 3 and 6"], "by_wavenumber_per_cm": {"0 to 100": [0.4, 4.891, 6.1, 0.21, 0.0], "100 to 200": [3.1, 1.574, 15.8, 0.23, 1.2], "200 to 300": [7.6, 0.895, 20.3, 0.33, 2.6], "300 to 400": [10.1, 0.714, 19.3, 0.36, 3.8], "400 to 500": [10.0, 0.606, 14.1, 0.42, 4.7], "500 to 600": [10.0, 0.513, 10.0, 0.45, 7.3], "600 to 700": [9.8, 0.419, 6.5, 0.44, 9.6], "700 to 800": [9.5, 0.321, 3.9, 0.37, 10.2], "800 to 900": [8.6, 0.25, 2.1, 0.31, 11.3], "900 to 1000": [7.8, 0.184, 1.1, 0.24, 9.7], "1000 to 1100": [7.3, 0.127, 0.5, 0.21, 11.4], "1100 to 1200": [5.7, 0.072, 0.2, 0.16, 9.1], "1200 to 1300": [4.7, 0.041, 0.1, 0.1, 8.6], "1300 to 1400": [2.7, 0.028, 0.0, 0.07, 6.5], "1400 to 1500": [1.6, 0.024, 0.0, 0.05, 1.9], "1500 to 1600": [0.9, 0.019, 0.0, 0.03, 1.3], "1600 to 1700": [0.3, 0.006, 0.0, 0.02, 0.8]}}, "run_times": ["r²SCAN+rVV10 relaxation, perturbation theory and Allen–Feldman sums in our DFT code, 4 runs (98 to 102 atoms): 290 to 379 s each on 16 vCPUs (AMD EPYC).", "r²SCAN+rVV10 relaxation, perturbation theory with a field and Allen–Feldman sums in our DFT code, 2 runs (98 to 102 atoms): 413 to 493 s each on 16 vCPUs (AMD EPYC)."]}